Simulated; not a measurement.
{"formula": "CaPbMnBr6", "space_group": "P-31c", "property": "effective masses", "method": {"name": "r²SCAN+U+rVV10 without spin–orbit coupling or phonons, as the bare bands' conductivity masses, averaged over each edge's carriers at 300 K", "program": "The DFT code and BoltzTraP2 26.3.1", "known_error": "We have no test on magnets, whose masses depend strongly on the functional and the U."}, "notes": ["A carrier's mass is the harmonic mean over directions.", "The distance to the next band is the least at one k-point, among the states within 0.1 eV of the edge.", "Spin–orbit coupling on its heavy atoms can change the masses markedly.", "The moments are held in their order, which a real crystal may have lost at 300 K. Another order, even of nearly the same energy, can halve or double a heavy mass.", "These masses can depend strongly on the U, and with the same U two codes differed by a quarter in one of our tests. Real carriers in such a crystal may hop as small polarons, which are left out.", "Coordinates of k are in the reciprocal axes of the conventional cell.", "The remaining notes are on the crystal's structure and ground state.", "In our tests on five chlorides and bromides, the gap in r²SCAN with a U was up to 1.5 eV too narrow.", "With spin–orbit coupling a gap in r²SCAN+U+rVV10 is usually too narrow, so it needn't be nearer the real one than the gap without.", "r²SCAN+U+rVV10 can choose the wrong magnetic order, or give one to a crystal that really has none."], "structure": {"cell": {"a": 7.121, "c": 12.899}, "sites": [["Ca", "2c", "1/3", "2/3", 0.25], ["Pb", "2b", 0, 0, 0], ["Mn", "2d", "2/3", "1/3", 0.25], ["Br", "12i", 0.0193, 0.3645, 0.6288]], "relaxed_in": "r²SCAN+U+rVV10 (U = 1.7 eV on Mn)", "starting_structure": "a calculated one from the Alexandria database"}, "values": {"electron_mass_mₑ": 0.76, "electron_masses_by_direction_mₑ": {"in the ab plane": 0.86, "along c": 0.61}, "electron_density_of_states_mass_mₑ": 1.1, "effective_density_of_conduction_states_at_300_K_per_cm3": 3e+19, "conduction_bottom_at": "H", "distance_to_the_next_conduction_band_of_its_spin_eV": 0.21, "hole_mass_mₑ": 3.0, "hole_masses_by_direction_mₑ": {"in the ab plane": 2.3, "along c": 7.1}, "hole_density_of_states_mass_mₑ": 3.7, "effective_density_of_valence_states_at_300_K_per_cm3": 1.8e+20, "valence_top_at": "near k = (0.33, 0.33, 0.32)", "distance_to_the_next_valence_band_of_its_spin_eV": 0.24}, "ground_state": {"method": "r²SCAN+U+rVV10", "program": "dft", "energy_above_hull_meV_per_atom": 31, "magnetic_order": "antiferromagnetic"}, "notes_on_the_results": {"notes": ["The remaining notes are on the crystal's structure and ground state.", "The spins lie 7.1 Å or more apart and hardly couple, so they would be paramagnetic at all but the lowest temperatures."]}, "run_times": {"this_property": ["r²SCAN+U+rVV10 single point with band energies, 6 runs (18 atoms, 75 k-points, spin-polarised): from 20 s (bands at 24 k-points) to 4.5 min (bands at 320 k-points) on 16 vCPUs (Intel Xeon), summing to 11 min.", "BoltzTraP2, band interpolation and Boltzmann transport (18 atoms, 16 bands, 189 irreducible k-points): 5 s on 4 vCPUs (Intel Xeon).", "Together these used 3.0 vCPU-hours."]}}